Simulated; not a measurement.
{"material": "amorphous SiO₂/largely crystalline HfO₂ with an oxide layer of 75% Sr and 25% B", "family": "dipole layers between amorphous silica and largely crystalline hafnia", "design": {"dopant": "B", "codopant": "Sr", "share": 75}, "added_cations_1e14_per_cm2": {"B": 1.81, "Sr": 5.44}, "method": "Learned potentials made this structure. NEP89 quenched the two films, and PET-MAD relaxed them, and then, with every mass set to 25 u, melted the middle of the stack at 5000 K, held it at 3200 K for 4.5 ps, cooled it to 1400 K in 9 ps and then to 100 K, and relaxed it. r²SCAN at 500 eV (PAW, Γ point, dipole correction) then relaxed it for up to 12 steps, towards 0.12 eV/Å. Atoms tagged 0 stayed where the potentials put them, and those tagged 2 moved as one body. The undoped stacks' and crystalline oxides' values were calculated beforehand in the DFT code, with the same PAW files. A threshold shift is the vacuum step of a blank, which is the same stack with a layer of HfO₂, less this stack's.", "check_against_measurements": "This method missed its check: for six elements, differences between mean shifts were 0.32 V off, where 0.25 was allowed and predicting no change gives 0.44. That supports a large change's direction, and not its size. The other quantities are unchecked. No measured shift was compared for B. Measured with Sr alone, in other stacks: the most negative of five caps of unknown dose (Kirsch et al., Applied Physics Letters, 2008), whose shifts were 0.25 to 0.6 V in size (Sivasubramani et al., VLSI Symposium 2007).", "limits": "There is no silicon channel, gate metal or fixed charge, and the layer was put at the interface by hand. The potentials have no explicit long-range electrostatics. PET-MAD's energies favour large dipoles more than r²SCAN's do, so it probably exaggerates differences between layers. The slab's free faces can set its gap. The melt's height is fixed by an assumed volume for each oxide, which the added thickness mostly repeats.", "note": "This is one small glass. Its step scatters from glass to glass by 0.6 to 1.2 V, depending on the layer, so only the mean of many is a prediction. A state's shares are as the DFT code divides it among the atoms, and another division would give other shares.", "zero_of_the_shifts": "The blank only adds HfO₂ to HfO₂, which should shift nothing, yet its vacuum step lies 0.26 ± 0.05 V from that of the stack with no layer, for an unknown cause. So the zero of these shifts is unsure by about that much, and those from the blank were mostly more negative than the measured ones.", "threshold_shift_of_all_cells_V": {"mean": -0.932, "standard_error": 0.089, "cells": 127, "mean_from_the_stack_with_no_layer": -0.661}, "r2SCAN": {"vacuum_step_hafnia_less_silica_eV": 0.093, "slab_gap_eV": 3.866, "highest_filled_state_shares": {"Si": 0.0, "O": 0.96, "Hf": 0.04, "Sr": 0.0, "B": 0.0}, "lowest_empty_state_shares": {"Si": 0.14, "O": 0.68, "Hf": 0.08, "Sr": 0.1, "B": 0.01}, "threshold_shift_V": -2.026, "largest_force_left_eV_per_angstrom": 0.097, "dopants": {"B": {"effective_coordination_number": 2.98, "oxygen_bond_angstrom": 1.371, "share_of_its_oxygens_on_Si": 0.33, "share_of_its_oxygens_on_Hf": 0.67}, "Sr": {"effective_coordination_number": 5.23, "oxygen_bond_angstrom": 2.52, "share_of_its_oxygens_on_Si": 0.38, "share_of_its_oxygens_on_Hf": 0.67}}, "Si_O_Si_bridges": 45, "oxygens_on_one_Si": 6, "O_O_bonds": 0}, "structure_from_the_learned_potentials": {"cell_angstrom": [10.5, 10.5, 29.0], "elements": "Si O O O O Si Si O O O Si O Si O O Si Si O Si Si O O O O O O O Si O O Si O O O O O O O Si O Si Si O O Si O Si O O O O Si O O O O Si O O O Si O O Si O O Si O O Si Si Si O Hf Hf O O O O O O O O Hf O Hf O O O O O Hf O Hf O Hf O O O O O Hf Hf O O Hf Hf O O O O O Hf Hf O O O O Hf Hf O O O O Hf Hf O O O O Hf Hf O O Hf Hf O Hf Hf O O O Hf O O O Sr O B O Sr Sr B Sr O O Sr Sr O O O", "tags": "00000101101101110010101010110010110000110110010101101101111000011010010022122212111111222121212112212111221211122211112212211211122222211221221111111111111111111", "positions_angstrom": [[2.89, 8.423, 5.816], [7.888, 6.806, 6.164], [8.286, 2.009, 7.143], [9.665, 8.575, 5.668], [4.387, 8.602, 5.241], [7.7, 0.957, 13.773], [6.776, 9.222, 8.698], [4.343, 3.826, 9.487], [9.308, 6.249, 12.771], [8.072, 8.752, 7.834], [10.392, 10.243, 12.694], [9.853, 7.103, 10.403], [1.938, 3.24, 6.883], [7.158, 10.494, 9.604], [7.129, 4.765, 13.347], [9.344, 5.588, 9.926], [1.843, 8.073, 8.357], [3.144, 2.26, 6.404], [7.805, 5.747, 12.278], [1.388, 6.0, 6.358], [5.895, 2.084, 10.579], [4.971, 0.527, 5.651], [4.143, 7.092, 11.466], [1.742, 9.541, 5.459], [0.004, 4.616, 10.548], [8.966, 5.626, 8.353], [7.997, 5.199, 10.766], [0.849, 3.654, 11.631], [0.643, 9.047, 7.816], [0.4, 2.81, 6.579], [9.988, 1.326, 10.238], [2.182, 4.626, 6.12], [2.797, 5.804, 9.734], [0.893, 3.859, 13.201], [7.006, 9.18, 5.406], [5.868, 2.868, 6.095], [1.496, 6.551, 7.89], [10.315, 5.756, 6.061], [2.676, 6.988, 10.786], [6.141, 8.179, 9.851], [8.16, 8.385, 6.24], [7.181, 1.125, 10.758], [7.153, 0.626, 12.277], [10.125, 0.452, 6.188], [8.85, 5.644, 6.729], [10.023, 10.428, 11.093], [0.329, 9.528, 6.278], [2.187, 8.274, 9.924], [4.987, 1.571, 8.155], [0.538, 2.176, 11.085], [1.497, 6.758, 11.936], [9.874, 1.693, 7.16], [8.519, 1.982, 10.442], [5.358, 9.12, 12.399], [2.157, 7.042, 5.381], [6.752, 7.0, 12.182], [5.617, 7.939, 11.393], [2.427, 3.822, 11.184], [9.238, 0.364, 13.717], [5.635, 9.435, 7.571], [4.702, 1.822, 6.562], [6.578, 3.609, 8.457], [3.113, 8.473, 7.433], [10.371, 7.202, 11.951], [1.277, 0.238, 13.289], [1.97, 3.516, 8.468], [2.823, 4.205, 9.663], [10.328, 1.296, 8.645], [8.047, 4.34, 6.265], [5.448, 2.74, 9.187], [7.188, 3.207, 6.987], [5.518, 9.542, 5.958], [3.491, 2.122, 21.931], [10.491, 0.652, 23.324], [3.555, 7.746, 16.345], [6.987, 2.122, 21.936], [5.236, 4.609, 23.701], [5.242, 7.05, 23.752], [5.433, 2.819, 20.074], [5.243, 9.859, 23.698], [6.852, 0.204, 14.915], [8.624, 5.606, 19.31], [7.08, 7.344, 18.038], [3.632, 2.426, 19.313], [5.647, 8.472, 20.072], [10.245, 6.82, 19.726], [10.488, 4.65, 21.744], [10.485, 7.373, 21.939], [10.496, 9.901, 21.74], [4.93, 2.38, 17.568], [1.744, 9.856, 23.695], [5.392, 0.586, 16.426], [3.488, 4.65, 21.746], [3.165, 6.337, 19.486], [10.489, 2.124, 21.938], [6.889, 6.667, 19.878], [0.04, 0.137, 18.853], [3.489, 7.371, 21.942], [8.737, 4.609, 23.7], [1.235, 5.415, 19.397], [6.993, 7.369, 21.933], [1.445, 4.637, 17.471], [1.755, 9.559, 18.614], [1.653, 7.998, 20.022], [1.743, 1.798, 23.748], [3.492, 0.652, 23.323], [4.732, 4.278, 16.551], [8.735, 7.054, 23.759], [5.672, 3.632, 14.844], [7.669, 2.569, 13.981], [8.725, 2.687, 19.755], [3.495, 9.896, 21.741], [6.989, 5.903, 23.328], [8.737, 3.239, 22.226], [1.77, 2.815, 20.14], [5.077, 5.904, 19.707], [3.821, 8.308, 18.584], [8.386, 7.091, 15.596], [6.988, 0.654, 23.327], [8.739, 8.489, 22.224], [3.432, 4.273, 18.423], [1.737, 4.606, 23.7], [8.743, 9.862, 23.692], [6.869, 4.422, 17.403], [8.347, 5.995, 17.19], [1.738, 8.487, 22.224], [0.688, 2.745, 17.608], [2.761, 4.124, 15.855], [2.504, 6.469, 17.535], [5.237, 1.802, 23.754], [5.238, 3.241, 22.226], [5.242, 8.487, 22.225], [1.733, 7.048, 23.754], [6.99, 9.899, 21.743], [10.484, 5.902, 23.33], [6.956, 2.816, 18.66], [7.29, 1.299, 17.541], [1.74, 3.24, 22.224], [3.486, 5.901, 23.331], [1.92, 9.159, 16.73], [8.737, 1.802, 23.753], [6.99, 4.647, 21.745], [0.093, 2.039, 19.36], [4.843, 9.16, 15.779], [10.048, 7.716, 18.014], [5.511, 9.988, 18.235], [0.241, 7.658, 15.634], [2.874, 0.654, 18.814], [6.797, 3.632, 14.089], [2.596, 7.478, 14.646], [8.107, 9.623, 18.547], [3.468, 9.811, 13.72], [5.005, 8.969, 18.959], [6.619, 8.142, 14.555], [10.28, 5.339, 16.695], [10.301, 8.58, 12.8], [1.563, 2.005, 15.123], [2.943, 5.29, 13.692], [4.837, 6.178, 15.955], [3.856, 1.121, 15.314], [8.638, 8.042, 20.242]]}, "structure_after_r2SCAN": {"cell_angstrom": [10.5, 10.5, 29.0], "elements": "Si O O O O Si Si O O O Si O Si O O Si Si O Si Si O O O O O O O Si O O Si O O O O O O O Si O Si Si O O Si O Si O O O O Si O O O O Si O O O Si O O Si O O Si O O Si Si Si O Hf Hf O O O O O O O O Hf O Hf O O O O O Hf O Hf O Hf O O O O O Hf Hf O O Hf Hf O O O O O Hf Hf O O O O Hf Hf O O O O Hf Hf O O O O Hf Hf O O Hf Hf O Hf Hf O O O Hf O O O Sr O B O Sr Sr B Sr O O Sr Sr O O O", "tags": "00000101101101110010101010110010110000110110010101101101111000011010010022122212111111222121212112212111221211122211112212211211122222211221221111111111111111111", "positions_angstrom": [[2.89, 8.423, 5.816], [7.888, 6.806, 6.164], [8.286, 2.009, 7.143], [9.665, 8.575, 5.668], [4.387, 8.602, 5.241], [7.754, 0.948, 13.713], [6.776, 9.222, 8.698], [4.346, 3.821, 9.481], [9.361, 6.257, 12.695], [8.072, 8.752, 7.834], [10.412, 10.257, 12.617], [9.878, 7.124, 10.336], [1.938, 3.24, 6.883], [7.146, 10.511, 9.569], [7.201, 4.751, 13.3], [9.356, 5.606, 9.911], [1.843, 8.073, 8.357], [3.144, 2.26, 6.404], [7.845, 5.759, 12.26], [1.388, 6.0, 6.358], [5.889, 2.077, 10.579], [4.971, 0.527, 5.651], [4.178, 7.084, 11.416], [1.742, 9.541, 5.459], [0.027, 4.623, 10.476], [8.966, 5.626, 8.353], [8.015, 5.216, 10.741], [0.838, 3.681, 11.599], [0.643, 9.047, 7.816], [0.4, 2.81, 6.579], [9.973, 1.352, 10.226], [2.182, 4.626, 6.12], [2.838, 5.81, 9.692], [0.865, 3.917, 13.155], [7.006, 9.18, 5.406], [5.868, 2.868, 6.095], [1.496, 6.551, 7.89], [10.315, 5.756, 6.061], [2.709, 6.988, 10.753], [6.178, 8.137, 9.796], [8.16, 8.385, 6.24], [7.191, 1.134, 10.727], [7.218, 0.601, 12.22], [10.125, 0.452, 6.188], [8.85, 5.644, 6.729], [9.994, 10.44, 11.031], [0.329, 9.528, 6.278], [2.213, 8.283, 9.909], [4.987, 1.571, 8.155], [0.52, 2.199, 11.069], [1.509, 6.729, 11.855], [9.874, 1.693, 7.16], [8.505, 2.019, 10.389], [5.408, 9.154, 12.268], [2.157, 7.042, 5.381], [6.767, 6.988, 12.142], [5.653, 7.92, 11.336], [2.424, 3.825, 11.161], [9.29, 0.366, 13.667], [5.635, 9.435, 7.571], [4.702, 1.822, 6.562], [6.578, 3.609, 8.457], [3.113, 8.473, 7.433], [10.407, 7.212, 11.878], [1.301, 0.284, 13.14], [1.97, 3.516, 8.468], [2.829, 4.212, 9.652], [10.328, 1.296, 8.645], [8.047, 4.34, 6.265], [5.451, 2.739, 9.19], [7.188, 3.207, 6.987], [5.518, 9.542, 5.958], [3.472, 2.299, 21.563], [10.471, 0.828, 22.956], [3.516, 7.832, 16.065], [6.967, 2.298, 21.567], [5.216, 4.786, 23.332], [5.222, 7.227, 23.383], [5.414, 2.97, 19.756], [5.223, 10.035, 23.329], [6.896, 0.171, 14.814], [8.62, 5.742, 18.998], [7.081, 7.461, 17.661], [3.607, 2.516, 19.046], [5.617, 8.575, 19.733], [10.234, 6.97, 19.4], [10.468, 4.826, 21.376], [10.466, 7.55, 21.57], [10.476, 10.078, 21.371], [4.91, 2.488, 17.312], [1.724, 10.033, 23.327], [5.367, 0.712, 16.187], [3.469, 4.827, 21.377], [3.147, 6.457, 19.23], [10.469, 2.301, 21.569], [6.88, 6.806, 19.527], [0.022, 0.245, 18.492], [3.47, 7.548, 21.573], [8.717, 4.786, 23.331], [1.217, 5.546, 19.111], [6.974, 7.546, 21.564], [1.435, 4.718, 17.224], [1.742, 9.683, 18.256], [1.616, 8.151, 19.676], [1.724, 1.974, 23.379], [3.472, 0.828, 22.954], [4.733, 4.405, 16.392], [8.715, 7.23, 23.39], [5.662, 3.621, 14.7], [7.7, 2.554, 13.918], [8.718, 2.828, 19.45], [3.476, 10.072, 21.372], [6.97, 6.08, 22.96], [8.718, 3.416, 21.858], [1.74, 2.932, 19.794], [5.076, 6.04, 19.263], [3.78, 8.461, 18.274], [8.409, 7.109, 15.255], [6.968, 0.83, 22.958], [8.719, 8.666, 21.855], [3.412, 4.367, 18.183], [1.717, 4.782, 23.331], [8.723, 10.039, 23.323], [6.865, 4.535, 17.134], [8.377, 6.075, 16.884], [1.719, 8.664, 21.855], [0.636, 2.844, 17.323], [2.777, 4.19, 15.657], [2.513, 6.557, 17.266], [5.217, 1.979, 23.386], [5.218, 3.418, 21.858], [5.222, 8.664, 21.856], [1.713, 7.225, 23.385], [6.97, 10.076, 21.374], [10.465, 6.078, 22.961], [6.954, 2.924, 18.386], [7.285, 1.437, 17.242], [1.72, 3.416, 21.856], [3.466, 6.078, 22.963], [1.88, 9.263, 16.379], [8.717, 1.979, 23.385], [6.971, 4.824, 21.376], [0.064, 2.124, 19.072], [4.768, 9.287, 15.57], [10.015, 7.814, 17.657], [5.486, 10.142, 17.973], [0.247, 7.706, 15.315], [2.853, 0.778, 18.43], [6.817, 3.616, 14.008], [2.609, 7.547, 14.354], [8.141, 9.733, 18.123], [3.495, 9.927, 13.493], [4.965, 9.104, 18.649], [6.532, 8.143, 14.478], [10.297, 5.427, 16.41], [10.348, 8.596, 12.705], [1.573, 2.046, 14.987], [3.047, 5.314, 13.561], [4.817, 6.272, 15.624], [3.873, 1.237, 15.023], [8.62, 8.202, 19.868]]}, "run_times": ["melt and quench of 2 cells with the learned potential PET-MAD, 64 runs (161 atoms): 2,542 to 6,473 s each on 4 vCPUs (AMD EPYC, Intel Xeon).", "r²SCAN relaxation, 127 runs (161 atoms): 115 to 875 s each on 16 vCPUs (AMD EPYC, Intel Xeon).", "HSE06 single point, 4 runs (161 atoms): 391 to 465 s each on 16 vCPUs (AMD EPYC)."]}